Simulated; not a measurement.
{"formula": "Rh3PtGe4", "space_group": "Pm", "property": "orbital make-up of the electronic states", "method": {"name": "r²SCAN, with Löwdin's projections of the states", "program": "our DFT code", "known_error": "In our tests on 61 crystals, our DFT code and VASP agreed within 0.05 eV on a centre and 1 point on a share nine times in ten, but another choice of orbitals often changes a share by 10 to 60% of itself, and typically moves a centre by 0.1 eV, or by 0.3 for an early metal's d and 0.7 for a metal's p."}, "notes": ["Our DFT code projects the states on free atoms' orbitals, made orthogonal by Löwdin's method, and our own script averages over energy, so counts and shares are approximate.", "A shell's centre is the mean energy of the middle 80% of its filled states, over all its element's atoms, and its marks are the means around their 10% and 90% points. Its count includes its share of the bonds, so a formally empty shell has one too.", "Energies are from the Fermi level, and states are counted down to −12 eV, or −17 for Ge 4s and Ge 4p. A shell may have gaps between its marks, so its centre is a mean and needn't be a level. Weight in a distant band can pull a mark far out, and the centre too.", "Densities of states are of both spins, and are converged to about 5%, except beside narrow peaks and in dips. Those at the Fermi level are averaged over about 0.1 eV, so beside a steep edge they take in its tail.", "The rest of the states lies in shells that aren't named, such as most elements' outer s, or in no orbital, as between the atoms. Most metals' empty p shells aren't projected on, so their neighbours' counts and shares take in part of that weight.", "These states are calculated without spin–orbit coupling, which would split Pt 5d."], "structure": {"cell": {"a": 5.601, "b": 3.467, "c": 6.354, "beta": 90.26}, "sites": [["Rh", "1a", 0, 0, 0], ["Rh", "1a", 0.4993, 0, 0.9065], ["Rh", "1b", 0.5009, 0.5, 0.5023], ["Pt", "1b", 0.0025, 0.5, 0.4065], ["Ge", "1a", 0.3198, 0, 0.2723], ["Ge", "1a", 0.807, 0, 0.6364], ["Ge", "1b", 0.1966, 0.5, 0.7833], ["Ge", "1b", 0.6887, 0.5, 0.1274]], "relaxed_in": "r²SCAN", "starting_structure": "a calculated one from the Open Quantum Materials Database"}, "values": {"filled_shells": {"Rh 4d": {"electrons_per_atom": 8.4, "centre_eV": -2.75, "lower_mark_eV": -5.3, "upper_mark_eV": -1.0}, "Pt 5d": {"electrons_per_atom": 8.9, "centre_eV": -3.92, "lower_mark_eV": -6.2, "upper_mark_eV": -1.7}, "Ge 4s": {"electrons_per_atom": 1.4, "centre_eV": -9.05, "lower_mark_eV": -11.2, "upper_mark_eV": -3.6}, "Ge 4p": {"electrons_per_atom": 2.6, "centre_eV": -3.87, "lower_mark_eV": -7.4, "upper_mark_eV": -0.9}}, "states_at_the_fermi_level_per_eV_per_atom": 0.27, "mean_states_per_eV_per_atom_in_ranges_from_the_fermi_level": {"−1.5 to 0 eV": 0.69, "−0.3 to 0 eV": 0.36, "0 to 0.3 eV": 0.19, "0 to 1.5 eV": 0.26}, "shares_at_the_fermi_level_percent": {"Rh 4d": 45, "Ge 4p": 39, "Pt 5d": 6, "Ge 4s": 5, "the rest": 5}, "states_at_the_fermi_level_per_eV_per_atom_of_its_element": {"Rh 4d": 0.33, "Pt 5d": 0.13, "Ge 4s": 0.028, "Ge 4p": 0.21}}, "ground_state": {"method": "r²SCAN", "program": "our DFT code", "energy_above_hull_meV_per_atom": 0, "magnetic_order": "none"}, "notes_on_the_results": {"notes": ["Within 1.5 eV of the Fermi level the density of states, per eV and atom and averaged over about 0.1 eV, is highest (1.21) at −1.40 eV. Within 1.5 eV of the Fermi level it is lowest (0.15) at +0.35 eV."]}, "run_times": {"this_property": ["Our DFT code, r²SCAN single point with density of states (8 atoms, 420 k-points, 2,508-point k-mesh for the density of states): 67 s on 16 vCPUs (AMD EPYC)."]}}